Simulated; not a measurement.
{"formula": "LaMgFeAl2", "space_group": "P4/mmm", "property": "Bader charges", "method": {"name": "r²SCAN, with Bader's analysis of the density", "program": "our DFT code", "known_error": "In our tests on over 100 crystals, our DFT code's and VASP's mean charges of an element differed by 0.01 e in the median, and by about 0.3 e at most, in perchlorates, where our DFT code's match a calculation with all the electrons."}, "notes": ["A Bader charge is not an oxidation state: in a salt it's usually smaller, and in an alloy it also counts how the atoms share the space.", "Our own script averages the atoms' charges, and gives any maximum of the density on a bond between two like atoms of a non-metal or metalloid to those atoms.", "Electrons between the atoms, as in an electride, count as an atom's unless the density has a maximum there.", "The remaining notes are on the crystal's structure and ground state.", "r²SCAN puts the magnetic metals Cr, Fe and Co too low in energy beside many of their compounds, so one that has been made can seem unstable, most of all where that element is among its competing phases.", "r²SCAN can give a metal moments that are too large, or that the real one lacks, and can choose the wrong order."], "structure": {"cell": {"a": 4.656, "c": 4.83}, "sites": [["La", "1a", 0, 0, 0], ["Mg", "1c", 0.5, 0.5, 0], ["Fe", "1d", 0.5, 0.5, 0.5], ["Al", "2e", 0, 0.5, 0.5]], "relaxed_in": "r²SCAN", "starting_structure": "a calculated one from the Alexandria database"}, "values": {"mean_charges_e": {"La": 1.15, "Mg": 1.34, "Fe": -3.82, "Al": 0.66}, "mean_basin_volumes_Å3": {"La": 26.1, "Mg": 8.1, "Fe": 37.0, "Al": 16.8}}, "ground_state": {"method": "r²SCAN", "program": "our DFT code", "energy_above_hull_meV_per_atom": 150, "magnetic_order": "antiferromagnetic"}, "run_times": {"this_property": ["Our DFT code, r²SCAN single point with Bader charges (10 atoms, 432 k-points, spin-polarised): 19 s on 16 vCPUs (Intel Xeon)."]}}